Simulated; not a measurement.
{"formula": "LaNiSi", "space_group": "I4_1md", "property": "optical response and colour of a metal", "method": {"name": "r²SCAN", "program": "dft", "known_error": "In our tests on 21 metals, its reflectance near 633 nm missed the measured one by 4 percentage points in the median, but by 19 to 28 in copper, TiN and AuAl₂, and in an earlier test by 38 in VN."}, "notes": ["The spectrum is that of independent particles, without local fields or spin–orbit coupling. The free electrons' damping isn't calculated, but taken as 0.1 eV. The transitions between bands are smeared by 0.1 eV, and their lifetimes, which would smooth peaks and dips, are left out.", "A reflectance is a flat surface's at normal incidence, and the colour is that of its mirror reflection in daylight. They and ε are means over polarisations. The film is free-standing and has that mean ε, and the sunlight is AM1.5G. The sphere is far smaller than the wavelength, and a value for a range is a mean over photon energy. The dip is the lowest clear local minimum from 390 to 750 nm, and its place is only rough.", "r²SCAN misplaces the f levels of La, so the transitions from or to them are unreliable.", "The lowest plasmon is taken as the first energy at which ε₁ rises through zero with an ε₂ under 2, or under 5 if that zero is sharp. The strongest peak of energy loss can lie far higher. Over 8 eV ε₁ often grazes zero, so the plasmon can be many eV wide, and another zero could have counted. Its energy hasn't been tested against measurement.", "The remaining notes are on the crystal's structure and ground state.", "A real form can lie above another if it is made at high pressure or temperature. DFT can also misrank two forms, as r²SCAN puts rutile above anatase, and hcp Co above bcc."], "caution": "The crystal's structure or ground state is in some doubt; see the notes after the results.", "structure": {"cell": {"a": 4.193, "c": 13.943}, "sites": [["La", "4a", 0, 0, 0], ["Ni", "4a", 0, 0, 0.4097], ["Si", "4a", 0, 0, 0.5793]], "relaxed_in": "r²SCAN", "starting_structure": "a calculated one from the Materials Project"}, "values": {"unscreened_plasma_energy_of_free_electrons_eV": 2.73, "least_unscreened_plasma_energy_over_polarisations_eV": 2.27, "polarisation_of_plasmon_and_onset": "across c", "lowest_plasmon_eV": 13.83, "interband_onset_eV": null, "reflectance_percent": {"450 nm": 40, "550 nm": 49, "633 nm": 57, "650 nm": 57}, "permittivity_at_633_nm": {"ε1": -3.4, "ε2": 17}, "dip_in_reflectance": {"wavelength_nm": 460, "reflectance_percent": 39}, "interband_ε2": {"0.5 eV": 70, "0.75 eV": 46, "1 eV": 45, "1.25 eV": 26, "1.5 eV": 17, "2 eV": 16, "3 eV": 11, "5 eV": 7.5}, "plasmonic_quality_−ε1/ε2_at_633_nm": 0.2, "colour_CIELAB": {"L*": 76, "a*": 2, "b*": 10, "C*": 10}, "sunlight_absorbed_by_an_opaque_piece_percent": 45, "daylight_through_a_10_nm_film_percent": 33, "width_of_hyperbolic_range_eV": 0.0, "absorption_of_a_small_sphere_in_water_um2_per_um3": {"400 to 700 nm": 20, "700 to 1350 nm": 6.1}, "mean_interband_ε2_from_800_to_2500_nm": 39}, "ground_state": {"method": "r²SCAN", "program": "dft", "energy_above_hull_meV_per_atom": 26, "magnetic_order": "none"}, "notes_on_the_results": {"notes": ["The free electrons' plasma energy is 2.73 eV (2.9 across c and 2.3 along c). The plasmon is given for light polarised across c, where the crystal conducts best. That polarisation's ε₁ first rises through zero at 0.46 eV, but with an ε₂ of 53 that is too damped to count as a plasmon. The lowest zero that is sharp, or has little loss, is the plasmon at 13.83 eV. By axis, the lowest plasmons are: none under 8 eV (a zero at 0.46 eV is too damped) across c and 4.12 eV (a zero at 0.17 eV is too damped) along c.", "Up to 8 eV, the mean ε₂ of the transitions between bands has local peaks of 69 at 0.5 eV and 7.7 at 5.6 eV. For light polarised across c, the ε₂ of the transitions between bands is already over 1 at 0.3 eV, the lowest energy that is looked at, so no onset is given. A clear window, in which it stays under 1 just above the plasmon, is looked for only where the plasmon lies under 5 eV.", "At 633 nm, by axis, ε is −0.55 + 19i across c and −9.1 + 13i along c. Depending on the polarisation, it reflects 53% across c and 64% along c, a contrast of 11 points.", "Between 0.5 and 5 eV, a small sphere of it in water absorbs with its most prominent peak at 3.96 eV, where its cross-section for each volume is 58 μm² per μm³ and ε is −2.0 + 4.6i for the polarisation that absorbs most. The sphere's plasmon needs ε₁ near −3.5 and a small ε₂.", "From 2.58 eV to 3.44 eV, ε₁ is negative for one polarisation and positive for another, and that is the widest of several such stretches. But to count as hyperbolic it has to be larger in size than ε₂ in both, and no such range is 0.05 eV wide. Within that stretch it comes nearest at 3.00 eV, where ε is 1.4 + 11i across c and −1.3 + 10i along c.", "The remaining notes are on the crystal's structure and ground state.", "The crystal lies 26 meV per atom above another structure of this formula, one from Alexandria in space group P2_13."]}, "run_times": {"this_property": ["r²SCAN single point with independent-particle optics (6 atoms, 512 k-points, 70 empty bands): 4.1 min on 4 vCPUs (AMD EPYC)."]}}